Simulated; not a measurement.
{"formula": "FeRh2Ir5", "space_group": "I4/mmm", "property": "Mössbauer parameters", "of": {"nucleus": "193Ir"}, "method": {"name": "r²SCAN", "program": "dft", "known_error": "These runs use the DFT code's usual PAW data, as the ground state did."}, "notes": ["The hyperfine field rests on the calculated magnetic order, leaves out its orbital and dipolar parts, which can be as large, and isn't given as a value. It has hardly been tested at this nucleus, and may be several times off.", "Spin–orbit coupling is left out, which can move the gradients at and beside Ir. In our tests it moved some heavy elements' by next to nothing, and Bi's in Bi₂Se₃ by over half.", "The gradients are those of the magnetic state, whose order, uneven filling of the orbitals or slight distortion can give a site a gradient or an asymmetry that the structure's symmetry forbids.", "A range runs over a site's atoms, which the magnetic state makes differ.", "The remaining notes are on the crystal's structure and ground state.", "r²SCAN puts the magnetic metals Cr, Fe and Co too low in energy beside many of their compounds, so one that has been made can seem unstable, most of all where that element is among its competing phases.", "r²SCAN can give a metal moments that are too large, or that the real one lacks, and can choose the wrong order."], "values": {"sites": {"Ir1": {"isomer_shift_mm_per_s": 0.32, "quadrupole_splitting_mm_per_s": -1.03, "Vzz_1e21_V_per_m2": -6.66, "asymmetry": 0.16, "Vzz_axis": "along c", "contact_hyperfine_field_T": null}, "Ir2": {"isomer_shift_mm_per_s": 0.44, "quadrupole_splitting_mm_per_s": {"from": -0.49, "to": -0.4}, "Vzz_1e21_V_per_m2": {"from": -3.2, "to": -2.56}, "asymmetry": {"from": 0.1, "to": 0.25}, "Vzz_axis": "at right angles to c", "contact_hyperfine_field_T": null}}, "mean_isomer_shift_mm_per_s": 0.41}, "structure": {"cell": {"a": 3.808, "c": 15.296}, "sites": [["Fe", "2a", 0, 0, 0], ["Rh", "4e", 0, 0, 0.2497], ["Ir", "2b", 0, 0, 0.5], ["Ir", "8g", 0, 0.5, 0.1244]], "relaxed_in": "r²SCAN", "starting_structure": "a calculated one from the Alexandria database"}, "ground_state": {"method": "r²SCAN", "program": "dft", "energy_above_hull_meV_per_atom": 22, "magnetic_order": "antiferromagnetic"}, "notes_on_the_results": {"notes": ["The parameters are for atoms at rest. Velocities are for the γ ray of 73 keV. The splitting has the sign of eQVzz, for the ground level's tabulated quadrupole moment Q of +751 mb (Stone, IAEA, INDC(NDS)-0833, 2021). A site's number counts its element's sites in the structure's order.", "At Ir1 the calculation gives a contact hyperfine field of zero.", "At Ir2 the calculation gives a contact hyperfine field of size 2.0 to 13.6 T.", "By Löwdin's projections in the DFT code, Ir1's d orbitals hold 7.93 electrons, and dxy + dx²−y² − (dxz + dyz)/2 − dz² is +0.10, with z along the axis of Vzz; Ir2's d orbitals hold 7.90 electrons, and dxy + dx²−y² − (dxz + dyz)/2 − dz² is +0.06, with z along the axis of Vzz. These counts move charge from anions to cations, so they compare only between sites with like neighbours, and to about 0.03 electron. A positive imbalance makes Vzz more positive, but uneven p orbitals, which aren't counted, often outweigh it.", "The isomer shift is against Ir metal, from the density at the nucleus by a straight line that is fitted to the measured shifts of 7 sites. So few sites make the known error itself unsure, and five of them are complex ions, which we calculated in salts of our own choice."]}, "run_times": {"this_property": ["r²SCAN single point with electric field gradients (16 atoms, 972 k-points, spin-polarised): 3.2 min on 16 vCPUs (Intel Xeon).", "r²SCAN single point with electric field gradients on a coarser k-mesh as a check (16 atoms, 450 k-points, spin-polarised): 4.0 min on 16 vCPUs (Intel Xeon).", "r²SCAN single point (16 atoms, 450 k-points, spin-polarised): 72 s on 16 vCPUs (AMD EPYC).", "Together these used 2.2 vCPU-hours."]}}